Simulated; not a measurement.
{"formula": "MnTa2(P2O7)3", "space_group": "P2_1/c", "property": "relaxed structure and formation energy", "method": {"name": "r²SCAN+U (U = 1.7 eV on Mn)", "program": "dft", "known_error": "On oxides and halides with a U in our tests, it missed measured formation enthalpies by 0.03 eV per atom and volumes by 1% on average. Its competing phases and elements may have used any of our builds. Put on one zero, their energies agreed within 0.13 meV per atom in nine of ten, but about one magnetic run in fifty ended in another state."}, "notes": ["The values with spin–orbit coupling rest on a further run, with no atom moved and the spins started along c. All the others leave it out.", "The hull is built from a list of measured and predicted phases of these elements, in the same method. Most of those were relaxed by a learned potential and then loosely by DFT, which in a few left the potential's cell as it was.", "The energies of the metals with a U, and of O₂, F₂ and Cl₂, each have a shift that is fitted to measured formation enthalpies.", "A label such as P1 counts that element's sites, in the structure's order.", "The formation energy is relative to Mn's fitted energy, bcc Ta, black P (measured enthalpies usually start from red P or else from white P, which lies higher) and O₂'s fitted energy.", "Our list of phases has no other structure of this formula, so none was compared.", "The relaxed crystal is itself among the listed phases, one from the Materials Project.", "In our tests on oxides of divalent Mn or Ni, the gap in r²SCAN with a U was mostly too narrow, by up to 1.8 eV.", "With spin–orbit coupling a gap in r²SCAN+U is usually too narrow, so it needn't be nearer the real one than the gap without.", "r²SCAN+U can choose the wrong magnetic order, or give one to a crystal that really has none."], "caution": "Some of these results are doubtful; see the notes after them.", "structure": {"cell": {"a": 6.611, "b": 7.967, "c": 16.792, "beta": 112.7}, "sites": [["Mn", "2a", 0, 0, 0], ["Ta", "4e", 0.2961, 0.0217, 0.3335], ["P", "4e", 0.1835, 0.6023, 0.3372], ["P", "4e", 0.2081, 0.111, 0.5175], ["P", "4e", 0.4546, 0.6103, 0.6696], ["O", "2c", 0, 0, 0.5], ["O", "4e", 0.0025, 0.5732, 0.2465], ["O", "4e", 0.1515, 0.5036, 0.4054], ["O", "4e", 0.1814, 0.2224, 0.0499], ["O", "4e", 0.2078, 0.7067, 0.8533], ["O", "4e", 0.2321, 0.1096, 0.4296], ["O", "4e", 0.2778, 0.636, 0.5844], ["O", "4e", 0.3736, 0.5799, 0.7428], ["O", "4e", 0.3805, 0.2428, 0.304], ["O", "4e", 0.4016, 0.0128, 0.5827], ["O", "4e", 0.4037, 0.5543, 0.3251]], "relaxed_in": "r²SCAN+U (U = 1.7 eV on Mn)", "before_relaxation": {"source": "a calculated one from the Materials Project", "space_group": "P2_1/c", "cell": {"a": 6.667, "b": 8.07, "c": 16.954, "beta": 112.51}, "sites": [["Mn", "2a", 0, 0, 0], ["Ta", "4e", 0.2969, 0.0218, 0.3331], ["P", "4e", 0.1815, 0.6039, 0.3369], ["P", "4e", 0.2077, 0.1112, 0.5176], ["P", "4e", 0.4539, 0.6094, 0.6684], ["O", "2c", 0, 0, 0.5], ["O", "4e", 0.0018, 0.5755, 0.2461], ["O", "4e", 0.1466, 0.5068, 0.4045], ["O", "4e", 0.1774, 0.2231, 0.0487], ["O", "4e", 0.2078, 0.7059, 0.852], ["O", "4e", 0.2352, 0.1072, 0.4304], ["O", "4e", 0.2769, 0.6351, 0.5838], ["O", "4e", 0.3737, 0.5763, 0.7416], ["O", "4e", 0.3845, 0.2426, 0.3057], ["O", "4e", 0.4016, 0.0172, 0.5842], ["O", "4e", 0.4034, 0.5539, 0.3265]]}}, "values": {"formation_energy_eV_per_atom": -2.637, "energy_above_hull_meV_per_atom": 0, "band_gap_eV": 1.92, "gap_is_direct": false, "least_direct_gap_eV": 1.97, "density_g_per_cm3": 3.82, "volume_Å3_per_atom": 13.6, "magnetic_order": "ferromagnetic", "kind_of_order_is_decided_in_this_method": false, "net_moment_μB_per_formula_unit": 5.0, "formation_energy_with_spin_orbit_eV_per_atom": -2.636, "band_gap_with_spin_orbit_eV": 1.82, "dimensions_of_bonding": 3, "is_polar": false, "nearest_neighbours_Å": {"P–O": 1.47, "Ta–O": 1.95, "Mn–O": 2.12}, "neighbours": {"Mn": "6 O (2 at 2.12, 2 at 2.13 and 2 at 2.18 Å) [MnO₆ octahedron]", "Ta": "6 O at 1.95 to 1.98 Å [TaO₆ octahedron, angles 86 to 93°]", "P1, P2 and P3": "4 O at 1.47 to 1.59 Å", "O1": "2 P at 1.56 Å (180° apart)", "O2, O5, O6, O8, O9 and O10": "1 P at 1.54 to 1.55 Å and 1 Ta at 1.95 to 1.98 Å (P–O–Ta 147 to 164°)", "O3, O4 and O7": "1 P at 1.47 Å and 1 Mn at 2.12 to 2.18 Å (P–O–Mn 137 to 145°)", "O11": "2 P at 1.59 Å (137° apart)"}, "lowest_mixture_of_other_formulas": [{"formula": "MnP4O11", "space_group": "P2_1/c", "share_of_atoms": 0.533, "formation_energy_eV_per_atom": -2.353, "structure_is_from": "the Materials Project"}, {"formula": "TaO(PO4)", "space_group": "Pnma", "share_of_atoms": 0.467, "formation_energy_eV_per_atom": -2.917, "structure_is_from": "the Materials Project"}], "energy_above_that_mixture_meV_per_atom": -21}, "notes_on_the_results": {"notes": ["DFT reaches this structure both by itself and after a learned potential has taken the relaxation's first steps. No distortion of lower symmetry was looked for, except any that an order of spins or orbitals brings, so the crystal may be unstable against one.", "The lowest orders that were compared lie within 1 meV per magnetic atom of each other, so in this method the crystal would order only below about 10 K, if at all, unless other pairs of spins couple more strongly.", "Through its 6 O, Mn shares corners with 6 P. Through its 6 O, Ta shares corners with 6 P. Through its 4 O, each P shares corners with 1 Mn, 2 Ta and 1 P (P–O–P 137 to 180°).", "The magnetic order is undecided, since the lowest states are too close to rank with confidence.", "Occupations of the d shells' natural orbitals, out of 1 for each spin, with U = 1.7 eV on Mn: Mn, majority 1.00 × 3, 0.99, 0.98 and minority 0.08, 0.07, 0.02 × 3.", "The band gap runs from the top of the valence bands at the zone-boundary point k = (0.5, 0.5, 0) in the majority spin to the bottom of the conduction bands at Γ in the other. The least direct gap within one spin lies at Γ. Here k is in the reciprocal axes of the conventional cell.", "Its band edges weren't searched for again with spin–orbit coupling, so its gap with that may be too wide."]}, "run_times": {"relaxation_and_ground_state": ["The learned potential PET-OMat, first guess at the structure, which DFT may not use (60 atoms): 29 s on 4 vCPUs (AMD EPYC).", "r²SCAN+U single point, 15 runs (spin-polarised): from 15 s (60 atoms, 12 k-points, light settings) to 63 s (60 atoms, 48 k-points) on 16 vCPUs (AMD EPYC), summing to 8.1 min.", "r²SCAN+U relaxation, 2 runs (60 atoms, spin-polarised): 30 s (8 k-points, 6 steps) and 47 s (12 k-points, 8 steps) on 16 vCPUs (AMD EPYC).", "r²SCAN+U single point with band energies, 3 runs (60 atoms, spin-polarised): from 32 s (8 k-points, bands at 16 k-points) to 83 s (48 k-points, bands at 28 k-points) on 16 vCPUs (AMD EPYC), summing to 2.8 min.", "r²SCAN+U+SOC single point with band energies (60 atoms, 8 k-points, bands at 16 k-points): 99 s on 16 vCPUs (AMD EPYC).", "Together these used 3.7 vCPU-hours."]}}